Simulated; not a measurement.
{"series": "Au adatoms on α-quartz SiO₂(0001), with different endings", "what_changes": "the surface's ending", "about": "These values are gathered from the members' own records, and the series may have further members that aren't given here. A pair of members is compared in the methods that have both. The methods disagree on it if two put it in opposite orders, each by more than any stated margin, and it's otherwise too close to tell if one is within that margin. Signs are counted likewise. A percentage is null where the mean size is within the margin. Agreement between methods doesn't show that they're right.", "quantities": [{"quantity": "barrier for hopping, in the easiest direction, in eV", "methods_and_checks": ["Plane-wave PAW in the DFT code. Sites and paths were searched on a learned potential that was corrected to each member's first method, and were converged in every semilocal one, while any hybrid's values are single points. A barrier for hopping is the highest saddle on the lowest route that was found from the adatom's lowest site to a copy of it, less that site's energy. On flat faces, mostly of metals, r²SCAN+rVV10's barriers have a median error of 26% against 87 measurements, which misses our mark of 20%. Only 9 of them weren't on metals."], "members": [{"member": "bare α-quartz SiO₂(0001), closed by siloxane bridges", "r²SCAN+rVV10": 0.053, "rev-vdW-DF2": 0.029, "PBEsol": 0.009}, {"member": "α-quartz SiO₂(0001) with 9.7 geminal silanols per nm²", "note": "Its own record lists a doubt. The search's lowest site opens no bond of the surface's caps. A separate start, with the atom inside one of the surface's bonds to H, ended with one O–H bond open, 0.07 eV higher in r²SCAN+rVV10. That is only a local minimum, and other such structures, which can be far lower, weren't sought.", "r²SCAN+rVV10": 0.121, "rev-vdW-DF2": 0.103, "HSE06": 0.022}], "agreement": {"margin": 0.02, "all methods": {"on_each_member's_sign": {"agree": 1, "disagree": 0, "too_close_to_tell": 1}, "on_each_pair's_order": {"agree": 1, "disagree": 0}}, "rev-vdW-DF2 against r²SCAN+rVV10": {"on_each_member's_sign": {"agree": 2, "disagree": 0}, "on_each_pair's_order": {"agree": 1, "disagree": 0}, "mean_difference": -0.021, "mean_absolute_difference_as_percent_of_the_mean_size": 24.1, "mean_absolute_difference_in_changes_between_members_as_percent_of_their_mean_size": 8.8}}}, {"quantity": "barrier for hopping, in any other direction, in eV", "methods_and_checks": ["Plane-wave PAW in the DFT code. Sites and paths were searched on a learned potential that was corrected to each member's first method, and were converged in every semilocal one, while any hybrid's values are single points. A barrier for hopping is the highest saddle on the lowest route that was found from the adatom's lowest site to a copy of it, less that site's energy. On flat faces, mostly of metals, r²SCAN+rVV10's barriers have a median error of 26% against 87 measurements, which misses our mark of 20%. Only 9 of them weren't on metals."], "members": [{"member": "bare α-quartz SiO₂(0001), closed by siloxane bridges", "r²SCAN+rVV10": 0.064, "rev-vdW-DF2": 0.032, "PBEsol": 0.015, "HSE06": 0.002}, {"member": "α-quartz SiO₂(0001) with 9.7 geminal silanols per nm²", "note": "Its own record lists a doubt. The search's lowest site opens no bond of the surface's caps. A separate start, with the atom inside one of the surface's bonds to H, ended with one O–H bond open, 0.07 eV higher in r²SCAN+rVV10. That is only a local minimum, and other such structures, which can be far lower, weren't sought.", "r²SCAN+rVV10": 0.164, "rev-vdW-DF2": 0.11, "HSE06": 0.134}], "agreement": {"margin": 0.02, "all methods": {"on_each_member's_sign": {"agree": 1, "disagree": 0, "too_close_to_tell": 1}, "on_each_pair's_order": {"agree": 1, "disagree": 0}}, "rev-vdW-DF2 against r²SCAN+rVV10": {"on_each_member's_sign": {"agree": 2, "disagree": 0}, "on_each_pair's_order": {"agree": 1, "disagree": 0}, "mean_difference": -0.043, "mean_absolute_difference_as_percent_of_the_mean_size": 37.7, "mean_absolute_difference_in_changes_between_members_as_percent_of_their_mean_size": 22.0}, "HSE06 against r²SCAN+rVV10": {"on_each_member's_sign": {"agree": 1, "disagree": 0, "too_close_to_tell": 1}, "on_each_pair's_order": {"agree": 1, "disagree": 0}, "mean_difference": -0.046, "mean_absolute_difference_as_percent_of_the_mean_size": 40.4, "mean_absolute_difference_in_changes_between_members_as_percent_of_their_mean_size": 32.0}}}, {"quantity": "adsorption energy, in eV", "methods_and_checks": ["Plane-wave PAW in the DFT code. Sites and paths were searched on a learned potential that was corrected to each member's first method, and were converged in every semilocal one, while any hybrid's values are single points. An adsorption energy is from the clean slab and the free atom, and is negative where the atom binds. Against 26 measured adsorption energies of metal atoms, nearly all on metals, r²SCAN+rVV10's median error is 26% (0.53 eV; always guessing the measured median gives 15%), and it binds too strongly in 21. That misses our mark of 10%."], "members": [{"member": "bare α-quartz SiO₂(0001), closed by siloxane bridges", "r²SCAN+rVV10": -0.277, "rev-vdW-DF2": -0.169, "PBEsol": -0.069, "HSE06+D3(BJ)": -0.259}, {"member": "α-quartz SiO₂(0001) with 9.7 geminal silanols per nm²", "note": "Its own record lists a doubt. The search's lowest site opens no bond of the surface's caps. A separate start, with the atom inside one of the surface's bonds to H, ended with one O–H bond open, 0.07 eV higher in r²SCAN+rVV10. That is only a local minimum, and other such structures, which can be far lower, weren't sought.", "r²SCAN+rVV10": -0.43, "rev-vdW-DF2": -0.27, "PBEsol": -0.396, "HSE06+D3(BJ)": -0.211}], "agreement": {"margin": 0.02, "all methods": {"on_each_member's_sign": {"agree": 2, "disagree": 0}, "on_each_pair's_order": {"agree": 0, "disagree": 1}}, "rev-vdW-DF2 against r²SCAN+rVV10": {"on_each_member's_sign": {"agree": 2, "disagree": 0}, "on_each_pair's_order": {"agree": 1, "disagree": 0}, "mean_difference": 0.134, "mean_absolute_difference_as_percent_of_the_mean_size": 37.9, "mean_absolute_difference_in_changes_between_members_as_percent_of_their_mean_size": 34.0}, "PBEsol against r²SCAN+rVV10": {"on_each_member's_sign": {"agree": 2, "disagree": 0}, "on_each_pair's_order": {"agree": 1, "disagree": 0}, "mean_difference": 0.121, "mean_absolute_difference_as_percent_of_the_mean_size": 34.2, "mean_absolute_difference_in_changes_between_members_as_percent_of_their_mean_size": 113.7}, "HSE06+D3(BJ) against r²SCAN+rVV10": {"on_each_member's_sign": {"agree": 2, "disagree": 0}, "on_each_pair's_order": {"agree": 0, "disagree": 1}, "mean_difference": 0.119, "mean_absolute_difference_as_percent_of_the_mean_size": 33.5, "mean_absolute_difference_in_changes_between_members_as_percent_of_their_mean_size": 131.4}}}]}